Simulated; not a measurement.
{"formula": "Mg30AlSnO32", "space_group": "P4/mmm", "property": "band gap", "method": {"name": "HSE06, without phonons or spin–orbit coupling, but for the values that name the coupling", "program": "dft", "known_error": "We have no test on such magnets, and in our tests on 44 magnetic insulators of 3d metals HSE06 missed the measured gap by 0.7 eV on average."}, "notes": ["Whether the gap is direct is left open, since the calculated cell is nearly 32 copies of a smaller one, whose bands it folds together.", "That is with the moments along c, and is only an estimate, since a magnet's band edges may be other states in the two methods.", "The remaining notes are on the crystal's structure and ground state.", "r²SCAN can choose the wrong magnetic order, or give one to a crystal that really has none."], "caution": "The crystal's structure or ground state is in some doubt; see the notes after the results.", "structure": {"cell": {"a": 8.45, "c": 8.608}, "sites": [["Mg", "1a", 0, 0, 0], ["Mg", "1b", 0, 0, 0.5], ["Mg", "2e", 0, 0.5, 0.5], ["Mg", "2f", 0, 0.5, 0], ["Mg", "4j", 0.2493, 0.2493, 0], ["Mg", "4k", 0.2464, 0.2464, 0.5], ["Mg", "8s", 0.25, 0, 0.2499], ["Mg", "8t", 0.2487, 0.5, 0.248], ["Al", "1c", 0.5, 0.5, 0], ["Sn", "1d", 0.5, 0.5, 0.5], ["O", "2g", 0, 0, 0.2482], ["O", "2h", 0.5, 0.5, 0.2009], ["O", "4i", 0, 0.5, 0.244], ["O", "4l", 0.2502, 0, 0], ["O", "4m", 0.2465, 0, 0.5], ["O", "4n", 0.2545, 0.5, 0], ["O", "4o", 0.227, 0.5, 0.5], ["O", "8r", 0.2502, 0.2502, 0.2498]], "relaxed_in": "r²SCAN", "starting_structure": "a calculated one from the Materials Project"}, "values": {"band_gap_eV": 1.16, "gap_type": null, "least_direct_gap_eV": null, "band_gap_with_spin_orbit_eV": 1.18, "sizes_of_the_largest_moments_within_atomic_spheres_μB": {"Sn": 0.12}}, "ground_state": {"method": "r²SCAN", "program": "dft", "energy_above_hull_meV_per_atom": 113, "band_gap_eV": 0.72, "band_gap_with_spin_orbit_eV": 0.73, "magnetic_order": "ferromagnetic", "kind_of_order_is_decided_in_this_method": false}, "notes_on_the_results": {"notes": ["The gap with spin–orbit coupling is HSE06's, plus the 0.02 eV that the coupling adds to the gap in r²SCAN on this structure.", "The remaining notes are on the crystal's structure and ground state.", "Learned potentials relaxed some other structures of this formula and put them higher, and DFT didn't calculate them, so one may still be lower.", "The magnetic order is undecided, since no order with opposed spins was tried."]}, "run_times": {"this_property": ["HSE06 single point with band energies (64 atoms, 8 k-points, bands at 4 k-points, spin-polarised): 68 s on 32 vCPUs (Intel Xeon)."]}}